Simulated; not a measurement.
{"formula": "CaAu6Al", "space_group": "P4/mmm", "property": "Bader charges", "method": {"name": "r²SCAN, with Bader's analysis of the density", "program": "our DFT code", "known_error": "In our tests on over 100 crystals, our DFT code's and VASP's mean charges of an element differed by 0.01 e in the median, and by about 0.3 e at most, in perchlorates, where our DFT code's match a calculation with all the electrons."}, "notes": ["A Bader charge is not an oxidation state: in a salt it's usually smaller, and in an alloy it also counts how the atoms share the space.", "Our own script averages the atoms' charges, and gives any maximum of the density on a bond between two like atoms of a non-metal or metalloid to those atoms.", "Electrons between the atoms, as in an electride, count as an atom's unless the density has a maximum there.", "The values leave out spin–orbit coupling."], "values": {"mean_charges_e": {"Ca": 1.49, "Au": -0.59, "Al": 2.07}, "mean_basin_volumes_Å3": {"Ca": 14.0, "Au": 23.6, "Al": 5.7}}, "structure": {"cell": {"a": 4.007, "c": 10.033}, "sites": [["Ca", "1a", 0, 0, 0], ["Au", "2h", 0.5, 0.5, 0.1317], ["Au", "4i", 0, 0.5, 0.3348], ["Al", "1b", 0, 0, 0.5]], "relaxed_in": "r²SCAN", "starting_structure": "a calculated one from the Alexandria database"}, "ground_state": {"method": "r²SCAN", "program": "our DFT code", "energy_above_hull_meV_per_atom": 63, "magnetic_order": "none"}, "run_times": {"this_property": ["Our DFT code, r²SCAN single point with Bader charges (8 atoms, 576 k-points): 25 s on 4 vCPUs (AMD EPYC)."]}}